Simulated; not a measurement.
{"formula": "CdGaAlS4", "space_group": "I-4", "property": "band gap", "method": {"name": "HSE06, without phonons or spin–orbit coupling, but for the values that name the coupling", "program": "dft", "known_error": "In our tests on 150 semiconductors to which it gave 1 to 4 eV, HSE06 missed the measured gap by 0.3 eV on average, and was up to about 1 eV too narrow in ionic ones."}, "values": {"band_gap_eV": 3.7, "gap_type": "direct", "valence_top_at": "Γ", "conduction_bottom_at": "Γ", "least_direct_gap_eV": 3.7, "band_gap_with_spin_orbit_eV": 3.7}, "structure": {"cell": {"a": 5.598, "c": 10.201}, "sites": [["Cd", "2a", 0, 0, 0], ["Ga", "2c", 0, 0.5, 0.25], ["Al", "2b", 0, 0, 0.5], ["S", "8g", 0.2235, 0.2333, 0.3667]], "relaxed_in": "r²SCAN", "starting_structure": "a calculated one from the Open Quantum Materials Database"}, "ground_state": {"method": "r²SCAN", "program": "dft", "energy_above_hull_meV_per_atom": 2, "band_gap_eV": 3.14, "magnetic_order": "none"}, "notes_on_the_results": {"notes": ["Spin–orbit coupling doesn't change the gap in r²SCAN on this structure, and so is taken not to change HSE06's."]}, "run_times": {"this_property": ["HSE06 single point with band energies (7 atoms, 32 k-points, bands at 3 k-points): 8 s on 16 vCPUs (Intel Xeon).", "r²SCAN+SOC single point with band energies (7 atoms, 4×4×4 k-mesh, with a search for the band edges over many further k-points): 8 s on 16 vCPUs (Intel Xeon).", "Together these used 4.3 vCPU-minutes.", "Of these, the runs added for a study of the band edges with spin–orbit coupling (methods run: r²SCAN+SOC) used 2.1 vCPU-minutes.", "A calculation may also rest on runs that weren't added for it."]}}